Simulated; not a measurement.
{"formula": "La6NiSn2", "space_group": "P-62m", "property": "magnetic moments under pressure", "method": {"name": "r²SCAN, from cells of slightly less and more volume with the shape and atoms relaxed, at 0 K", "program": "dft", "known_error": "In our tests of r²SCAN on three strongly magnetic metals, the net moment's fall with pressure was within 12% of the measured one in two of them, but three times too small in YFe₂, and in 29 crystals whose d ln m/d ln V was 1 or more, another meta-GGA found no magnetic order in half, and typically differed by a factor of two in the rest."}, "notes": ["The values leave out spin–orbit coupling."], "caution": "The crystal's structure or ground state is in some doubt; see the notes after the results.", "structure": {"cell": {"a": 8.527, "c": 4.475}, "sites": [["La", "3f", 0.4243, 0, 0], ["La", "3g", 0.7757, 0, 0.5], ["Ni", "1a", 0, 0, 0], ["Sn", "2d", "1/3", "2/3", 0.5]], "relaxed_in": "r²SCAN", "starting_structure": "a calculated one from the Alexandria database"}, "values": {"log_moment_slope_with_log_volume": 4.6, "hydrostatic_bulk_modulus_GPa": 41.5}, "ground_state": {"method": "r²SCAN", "program": "dft", "energy_above_hull_meV_per_atom": 27, "magnetic_order": "ferromagnetic", "kind_of_order_is_decided_in_this_method": false}, "notes_on_the_results": {"notes": ["With 2% less and more volume (steps of 0.02 in ln V), and the shape and atoms relaxed, in the same magnetic order, the pressure changes by +0.85 and −0.81 GPa, which is a bulk modulus of 41.5 GPa. Each 1% of volume changes a by 0.45% and c by 0.10%.", "The integral of the spin density's size, which is 0.33 μB per atom, changes by −10.64% when squeezed and by +7.75% when stretched, so d ln m/d ln V is 4.60. The net moment changes by −0.153 and +0.067 μB per formula unit.", "The remaining notes are on the crystal's structure and ground state.", "The magnetic order is undecided, since the lowest states are too close to rank with confidence. DFT often gives a metal weak moments that the real one lacks, so this one's may not be real."]}, "run_times": {"this_property": ["r²SCAN relaxation in a fixed cell, 7 runs (9 atoms, 396 k-points, spin-polarised): from 25 s (1 step) to 2.0 min (3 steps) on 16 vCPUs, summing to 8.3 min."]}}